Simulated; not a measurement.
{"material": "amorphous SiO₂/largely crystalline HfO₂ with an oxide layer of 75% Pb and 25% Th", "family": "dipole layers between amorphous silica and largely crystalline hafnia", "design": {"dopant": "Pb", "codopant": "Th", "share": 25}, "added_cations_1e14_per_cm2": {"Pb": 5.44, "Th": 1.81}, "method": "Learned potentials made this structure. NEP89 quenched the two films, and PET-MAD relaxed them, and then, with every mass set to 25 u, melted the middle of the stack at 5000 K, held it at 3200 K for 4.5 ps, cooled it to 1400 K in 9 ps and then to 100 K, and relaxed it. r²SCAN at 500 eV (PAW, Γ point, dipole correction) then relaxed it for up to 12 steps, towards 0.12 eV/Å. Atoms tagged 0 stayed where the potentials put them, and those tagged 2 moved as one body. The undoped stacks' and crystalline oxides' values were calculated beforehand in the DFT code, with the same PAW files. A threshold shift is the vacuum step of a blank, which is the same stack with a layer of HfO₂, less this stack's.", "check_against_measurements": "This method missed its check: for six elements, differences between mean shifts were 0.32 V off, where 0.25 was allowed and predicting no change gives 0.44. That supports a large change's direction, and not its size. The other quantities are unchecked. No measured shift was compared for Pb. No measured shift was compared for Th.", "limits": "There is no silicon channel, gate metal or fixed charge, and the layer was put at the interface by hand. The potentials have no explicit long-range electrostatics. PET-MAD's energies favour large dipoles more than r²SCAN's do, so it probably exaggerates differences between layers. The slab's free faces can set its gap. The melt's height is fixed by an assumed volume for each oxide, which the added thickness mostly repeats.", "note": "This is one small glass. Its step scatters from glass to glass by 0.6 to 1.2 V, depending on the layer, so only the mean of many is a prediction. A state's shares are as the DFT code divides it among the atoms, and another division would give other shares.", "zero_of_the_shifts": "The blank only adds HfO₂ to HfO₂, which should shift nothing, yet its vacuum step lies 0.26 ± 0.05 V from that of the stack with no layer, for an unknown cause. So the zero of these shifts is unsure by about that much, and those from the blank were mostly more negative than the measured ones.", "threshold_shift_of_all_cells_V": {"mean": -0.705, "standard_error": 0.078, "cells": 128, "mean_from_the_stack_with_no_layer": -0.44}, "r2SCAN": {"vacuum_step_hafnia_less_silica_eV": -1.466, "slab_gap_eV": 3.52, "highest_filled_state_shares": {"Si": 0.02, "O": 0.74, "Hf": 0.01, "Pb": 0.22, "Th": 0.02}, "lowest_empty_state_shares": {"Si": 0.01, "O": 0.41, "Hf": 0.03, "Pb": 0.48, "Th": 0.07}, "threshold_shift_V": -0.399, "largest_force_left_eV_per_angstrom": 0.651, "dopants": {"Pb": {"effective_coordination_number": 3.78, "oxygen_bond_angstrom": 2.37, "share_of_its_oxygens_on_Si": 0.47, "share_of_its_oxygens_on_Hf": 0.53}, "Th": {"effective_coordination_number": 5.83, "oxygen_bond_angstrom": 2.358, "share_of_its_oxygens_on_Si": 0.31, "share_of_its_oxygens_on_Hf": 0.62}}, "Si_O_Si_bridges": 44, "oxygens_on_one_Si": 9, "O_O_bonds": 0}, "structure_from_the_learned_potentials": {"cell_angstrom": [10.5, 10.5, 30.0], "elements": "Si O O O O Si O Si O O O O O O O O Si O O O O Si Si O Si Si Si Si O O O O O O O O O Si O O O Si Si O O O Si O Si Si Si Si O O Si O O O O O O O Si Si O O Si Si O Si O O O O O O O Hf O O O O O O Hf Hf Hf Hf Hf Hf Hf O O Hf Hf Hf Hf Hf Hf Hf Hf Hf Hf O O O O O Hf O O O Hf O O Hf O O O O O O O O O O O O O Hf O O Hf O O O O O Hf O O O O O Pb O Pb O Pb O Pb O O Th O Pb Th O O Pb O O", "tags": "000001100110010111111111100010001000000110111110011101001001010011111110221112121112121112222121111112212212211121221112221222122211222211122112111111111111111111", "positions_angstrom": [[9.438, 1.567, 7.606], [3.667, 6.087, 7.765], [10.252, 8.343, 5.985], [7.912, 2.169, 7.759], [0.241, 3.894, 8.887], [2.125, 9.985, 11.728], [9.243, 7.354, 16.805], [0.986, 3.529, 7.514], [6.335, 0.138, 7.52], [3.266, 5.586, 11.47], [6.339, 9.513, 12.157], [3.45, 8.221, 9.289], [4.907, 9.695, 5.628], [9.726, 2.294, 11.398], [9.073, 8.654, 8.485], [0.921, 3.056, 16.034], [1.988, 4.777, 12.075], [8.462, 0.091, 10.669], [0.732, 5.125, 11.103], [2.616, 0.722, 12.746], [3.66, 9.164, 11.878], [4.847, 5.862, 11.186], [7.843, 9.356, 11.579], [1.738, 5.018, 13.648], [10.078, 4.923, 9.966], [6.342, 1.71, 7.876], [2.511, 9.424, 8.698], [1.383, 8.343, 6.189], [1.332, 8.89, 12.723], [2.467, 2.821, 7.636], [5.47, 8.047, 7.569], [5.261, 2.635, 7.059], [7.174, 2.596, 11.831], [9.355, 0.16, 6.825], [1.267, 4.969, 6.84], [10.402, 2.577, 6.75], [9.43, 6.233, 9.225], [3.481, 10.419, 6.04], [10.253, 1.352, 9.0], [2.157, 10.172, 10.056], [5.284, 6.448, 9.747], [2.72, 5.62, 6.519], [3.415, 2.123, 12.705], [8.717, 4.478, 10.762], [5.986, 2.154, 9.45], [8.943, 9.134, 12.78], [0.206, 2.303, 17.247], [7.583, 8.795, 6.24], [6.082, 9.27, 6.705], [5.833, 2.804, 10.932], [4.989, 8.65, 12.599], [9.164, 7.709, 9.79], [2.229, 6.995, 5.755], [7.795, 8.037, 10.612], [9.071, 9.065, 6.896], [2.196, 9.582, 5.47], [0.295, 3.09, 18.771], [1.453, 8.596, 7.795], [3.56, 4.339, 5.852], [5.279, 7.016, 12.276], [3.37, 10.364, 7.681], [10.311, 7.918, 10.939], [4.518, 7.212, 8.578], [3.714, 2.834, 6.539], [0.494, 0.27, 11.526], [9.085, 3.682, 13.406], [10.334, 8.24, 12.569], [8.596, 3.355, 11.916], [2.261, 3.138, 12.044], [9.894, 0.903, 10.557], [4.645, 2.009, 11.681], [3.457, 1.497, 5.609], [0.253, 9.796, 22.503], [3.757, 2.022, 22.712], [8.952, 5.822, 20.49], [3.583, 3.777, 18.761], [5.53, 8.896, 20.783], [7.256, 0.55, 24.092], [5.426, 6.122, 20.586], [7.251, 9.796, 22.505], [1.995, 3.365, 20.824], [3.785, 2.544, 14.215], [7.197, 3.556, 18.883], [5.503, 6.956, 24.523], [7.086, 4.933, 20.38], [3.755, 0.548, 24.091], [8.613, 2.172, 19.211], [7.419, 9.87, 20.367], [1.793, 6.866, 18.197], [2.004, 8.387, 22.988], [9.004, 3.14, 23.008], [9.002, 4.514, 24.477], [2.005, 1.7, 24.527], [8.92, 7.163, 18.819], [5.504, 8.386, 22.988], [0.301, 9.609, 20.405], [2.309, 2.029, 19.154], [5.34, 2.492, 18.798], [5.502, 7.547, 18.926], [3.666, 5.015, 20.388], [3.614, 9.926, 20.452], [7.253, 5.806, 24.102], [3.753, 5.807, 24.102], [2.094, 8.44, 16.807], [9.003, 6.955, 24.523], [5.502, 9.761, 24.455], [1.024, 0.987, 17.717], [2.002, 4.514, 24.476], [5.505, 3.138, 23.008], [4.888, 8.677, 14.24], [5.346, 7.88, 16.908], [1.761, 0.494, 20.287], [0.253, 5.806, 24.101], [0.232, 8.454, 18.756], [3.752, 4.546, 22.523], [0.255, 0.55, 24.091], [4.114, 1.307, 20.014], [6.839, 1.082, 19.396], [1.866, 5.731, 16.551], [0.253, 4.548, 22.521], [5.504, 4.515, 24.476], [7.254, 4.548, 22.522], [2.066, 8.592, 20.88], [0.254, 2.025, 22.712], [9.007, 9.759, 24.456], [2.003, 6.956, 24.521], [4.14, 9.239, 18.678], [3.754, 7.27, 22.706], [0.253, 7.269, 22.704], [9.004, 8.385, 22.988], [9.039, 3.277, 20.839], [5.427, 3.532, 20.723], [2.006, 3.139, 23.008], [9.005, 1.698, 24.53], [7.254, 7.269, 22.705], [7.256, 2.024, 22.713], [9.096, 2.043, 17.181], [3.62, 1.587, 17.556], [0.209, 4.679, 20.294], [5.507, 1.699, 24.53], [2.005, 9.761, 24.456], [7.374, 8.7, 18.818], [9.01, 8.532, 20.851], [3.749, 9.795, 22.503], [2.571, 6.999, 14.544], [4.373, 5.557, 15.165], [10.015, 5.601, 15.376], [10.321, 7.152, 13.746], [6.849, 2.16, 15.485], [9.254, 0.449, 20.06], [0.369, 2.167, 13.582], [5.55, 4.401, 11.161], [0.022, 5.804, 18.558], [4.184, 9.828, 16.478], [1.834, 5.896, 20.283], [10.481, 9.261, 16.519], [3.404, 3.85, 16.098], [7.101, 6.204, 18.689], [5.955, 0.416, 16.345], [6.18, 6.848, 15.165], [3.719, 6.48, 18.756], [5.518, 3.276, 16.852]]}, "structure_after_r2SCAN": {"cell_angstrom": [10.5, 10.5, 30.0], "elements": "Si O O O O Si O Si O O O O O O O O Si O O O O Si Si O Si Si Si Si O O O O O O O O O Si O O O Si Si O O O Si O Si Si Si Si O O Si O O O O O O O Si Si O O Si Si O Si O O O O O O O Hf O O O O O O Hf Hf Hf Hf Hf Hf Hf O O Hf Hf Hf Hf Hf Hf Hf Hf Hf Hf O O O O O Hf O O O Hf O O Hf O O O O O O O O O O O O O Hf O O Hf O O O O O Hf O O O O O Pb O Pb O Pb O Pb O O Th O Pb Th O O Pb O O", "tags": "000001100110010111111111100010001000000110111110011101001001010011111110221112121112121112222121111112212212211121221112221222122211222211122112111111111111111111", "positions_angstrom": [[9.438, 1.567, 7.606], [3.667, 6.087, 7.765], [10.252, 8.343, 5.985], [7.912, 2.169, 7.759], [0.241, 3.894, 8.887], [1.95, 10.019, 11.667], [8.847, 7.592, 16.41], [0.986, 3.529, 7.514], [6.335, 0.138, 7.52], [3.151, 5.72, 11.462], [6.172, 9.55, 11.916], [3.45, 8.221, 9.289], [4.907, 9.695, 5.628], [9.622, 2.283, 11.359], [9.073, 8.654, 8.485], [0.587, 3.211, 15.768], [1.982, 4.68, 11.914], [8.343, 0.109, 10.579], [0.662, 5.102, 11.083], [2.492, 0.759, 12.634], [3.442, 9.11, 11.804], [4.747, 5.879, 11.165], [7.71, 9.368, 11.455], [1.638, 4.631, 13.505], [10.032, 4.904, 9.936], [6.342, 1.71, 7.876], [2.511, 9.424, 8.698], [1.383, 8.343, 6.189], [1.166, 8.989, 12.774], [2.467, 2.821, 7.636], [5.47, 8.047, 7.569], [5.261, 2.635, 7.059], [7.082, 2.647, 11.811], [9.355, 0.16, 6.825], [1.267, 4.969, 6.84], [10.402, 2.577, 6.75], [9.43, 6.233, 9.225], [3.481, 10.419, 6.04], [10.253, 1.352, 9.0], [2.111, 10.215, 10.003], [5.274, 6.413, 9.732], [2.72, 5.62, 6.519], [3.384, 2.09, 12.476], [8.645, 4.461, 10.679], [5.983, 2.191, 9.415], [8.757, 9.127, 12.708], [-0.202, 2.386, 16.882], [7.583, 8.795, 6.24], [6.082, 9.27, 6.705], [5.755, 2.785, 10.897], [4.844, 8.712, 12.447], [9.134, 7.699, 9.772], [2.229, 6.995, 5.755], [7.735, 8.012, 10.541], [9.071, 9.065, 6.896], [2.196, 9.582, 5.47], [-0.103, 3.22, 18.353], [1.453, 8.596, 7.795], [3.56, 4.339, 5.852], [5.196, 7.068, 12.217], [3.37, 10.364, 7.681], [10.256, 7.932, 10.93], [4.518, 7.212, 8.578], [3.714, 2.834, 6.539], [0.354, 0.176, 11.421], [8.965, 3.775, 13.334], [10.192, 8.3, 12.534], [8.517, 3.363, 11.854], [2.456, 3.147, 11.614], [9.79, 0.904, 10.518], [4.672, 1.802, 11.569], [3.457, 1.497, 5.609], [-0.098, 9.941, 21.999], [3.406, 2.167, 22.207], [8.608, 5.962, 20.022], [3.275, 3.868, 18.263], [5.168, 9.04, 20.294], [6.905, 0.695, 23.588], [5.092, 6.233, 20.136], [6.901, 9.941, 22.001], [1.669, 3.519, 20.325], [3.774, 2.556, 13.971], [6.846, 3.678, 18.352], [5.153, 7.102, 24.019], [6.737, 5.022, 19.873], [3.404, 0.693, 23.586], [8.233, 2.314, 18.766], [7.081, 10.027, 19.898], [1.472, 7.064, 17.805], [1.653, 8.532, 22.484], [8.654, 3.285, 22.503], [8.652, 4.659, 23.972], [1.655, 1.845, 24.023], [8.562, 7.362, 18.439], [5.154, 8.532, 22.483], [-0.034, 9.798, 19.889], [1.969, 2.173, 18.669], [5.03, 2.509, 18.165], [5.15, 7.677, 18.523], [3.352, 5.103, 19.878], [3.246, 10.072, 19.973], [6.903, 5.951, 23.598], [3.403, 5.952, 23.597], [1.821, 8.574, 16.27], [8.653, 7.101, 24.018], [5.152, 9.906, 23.95], [0.591, 1.061, 17.358], [1.651, 4.659, 23.972], [5.155, 3.284, 22.504], [4.788, 8.888, 14.068], [5.056, 8.071, 16.543], [1.437, 0.675, 19.877], [-0.097, 5.951, 23.596], [-0.064, 8.628, 18.257], [3.402, 4.692, 22.018], [-0.096, 0.695, 23.586], [3.764, 1.407, 19.412], [6.496, 1.255, 19.091], [1.499, 5.905, 16.172], [-0.098, 4.693, 22.017], [5.153, 4.66, 23.972], [6.904, 4.694, 22.017], [1.708, 8.732, 20.374], [-0.096, 2.17, 22.208], [8.656, 9.904, 23.951], [1.652, 7.101, 24.017], [3.671, 9.304, 18.218], [3.404, 7.415, 22.202], [-0.098, 7.415, 22.2], [8.654, 8.53, 22.484], [8.652, 3.444, 20.364], [5.084, 3.634, 20.209], [1.655, 3.284, 22.503], [8.654, 1.844, 24.025], [6.903, 7.414, 22.2], [6.906, 2.169, 22.209], [8.709, 2.143, 16.74], [3.128, 1.784, 16.967], [-0.142, 4.833, 19.806], [5.156, 1.844, 24.026], [1.655, 9.906, 23.952], [7.014, 8.856, 18.365], [8.692, 8.661, 20.338], [3.399, 9.94, 21.998], [2.297, 7.164, 14.248], [4.129, 5.718, 14.802], [9.682, 5.686, 15.358], [10.224, 7.182, 13.693], [6.354, 2.279, 14.999], [8.904, 0.586, 19.593], [0.337, 2.509, 13.6], [5.341, 4.358, 11.189], [-0.329, 5.984, 18.08], [3.913, 9.997, 16.085], [1.501, 6.027, 19.786], [10.164, 9.377, 15.962], [3.104, 4.048, 15.696], [6.768, 6.355, 18.234], [5.554, 0.894, 16.612], [5.987, 6.895, 14.958], [3.407, 6.572, 18.279], [5.206, 3.554, 16.368]]}, "run_times": ["melt and quench of 2 cells with the learned potential PET-MAD, 64 runs (162 atoms): 2,107 to 6,017 s each on 4 vCPUs (AMD EPYC, Intel Xeon).", "r²SCAN relaxation, 128 runs (162 atoms): 150 to 1,161 s each on 16 vCPUs (AMD EPYC, Intel Xeon).", "HSE06 single point, 4 runs (162 atoms): 513 to 1,019 s each on 16 vCPUs (AMD EPYC, Intel Xeon)."]}